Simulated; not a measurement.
{"formula": "Fe2RhGa", "space_group": "F-43m", "property": "Bader charges", "method": {"name": "r²SCAN, with Bader's analysis of the density", "program": "our DFT code", "known_error": "In our tests on over 100 crystals, our DFT code's and VASP's mean charges of an element differed by 0.01 e in the median, and by about 0.3 e at most, in perchlorates, where our DFT code's match a calculation with all the electrons."}, "notes": ["Sites are numbered by element in the order of the structure's list, and are given only where an element's atoms differ by 0.05 e or more.", "A Bader charge is not an oxidation state: in a salt it's usually smaller, and in an alloy it also counts how the atoms share the space.", "Our own script averages the atoms' charges, and gives any maximum of the density on a bond between two like atoms of a non-metal or metalloid to those atoms.", "Electrons between the atoms, as in an electride, count as an atom's unless the density has a maximum there.", "The remaining notes are on the crystal's structure and ground state.", "r²SCAN puts the magnetic metals Cr, Fe and Co too low in energy beside many of their compounds, so one that has been made can seem unstable, most of all where that element is among its competing phases.", "r²SCAN can give a metal moments that are too large, or that the real one lacks, and can choose the wrong order."], "structure": {"cell": {"a": 5.888}, "sites": [["Fe", "4a", 0, 0, 0], ["Fe", "4c", 0.25, 0.25, 0.25], ["Rh", "4b", 0.5, 0.5, 0.5], ["Ga", "4d", 0.75, 0.75, 0.75]], "relaxed_in": "r²SCAN", "starting_structure": "a calculated one from the Open Quantum Materials Database"}, "values": {"mean_charges_e": {"Fe": 0.29, "Rh": -0.87, "Ga": 0.3}, "charges_of_unlike_sites_e": {"Fe1": 0.17, "Fe2": 0.41}, "mean_basin_volumes_Å3": {"Fe": 11.2, "Rh": 16.7, "Ga": 11.9}}, "ground_state": {"method": "r²SCAN", "program": "our DFT code", "energy_above_hull_meV_per_atom": 73, "magnetic_order": "ferromagnetic"}, "run_times": {"this_property": ["Our DFT code, r²SCAN single point with Bader charges (4 atoms, 16×16×16 k-mesh, spin-polarised): 52 s on 4 vCPUs (AMD EPYC)."]}}